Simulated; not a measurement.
{"formula": "Y2ZnS4", "space_group": "Pnma", "property": "dielectric response", "method": {"name": "r²SCAN perturbation theory, at 0 K", "program": "dft", "known_error": "In our tests against measurements, in r²SCAN, electronic permittivities of main-group and closed-shell compounds were typically 4% too high (65 crystals), and static ones under 20 were 4% off (85, mostly measured at room temperature)."}, "notes": ["The indices and the reflectance, at normal incidence, hold well below the gap and above the vibrations, and the polarisability is by Clausius and Mossotti's relation. A single permittivity is a mean over directions, and the single index and the reflectance follow from the mean electronic permittivity. The principal indices are listed lowest first, and the birefringence is their spread.", "Tensors have x along a and y in the plane of a and b, and a Born tensor is that of the atom at its site's listed position, with a row for each direction of the field. An element's sites are numbered in the structure's order.", "The listed frequencies are harmonic, at Γ and transverse, with each degenerate set given once. Stability away from Γ wasn't calculated.", "The remaining notes are on the crystal's structure and ground state.", "The gap in r²SCAN is typically 20 to 30% too narrow, by our tests."], "caution": "Some of these results are doubtful; see the notes after them.", "values": {"static_permittivity": 13.0, "electronic_permittivity": 5.43, "ionic_permittivity": 7.62, "refractive_index": 2.33, "principal_refractive_indices": [2.319, 2.333, 2.336], "birefringence": 0.017, "reflectance_below_the_gap": 0.159, "electronic_polarisability_Å3_per_formula_unit": 23.9, "static_permittivity_tensor": [[13.3, 0, 0], [0, 14.0, 0], [0, 0, 11.8]], "electronic_permittivity_tensor": [[5.38, 0, 0], [0, 5.44, 0], [0, 0, 5.46]], "born_charges_e": [{"site": "Y1", "mean": 3.7, "tensor": [[3.53, -0.63, 0.2], [-0.57, 4.1, -0.51], [0.22, -0.42, 3.49]]}, {"site": "Y2", "mean": 4.15, "tensor": [[4.54, 0, 0.19], [0, 4.17, 0], [0.09, 0, 3.74]]}, {"site": "Zn", "mean": 1.89, "tensor": [[1.63, 0, 0], [0, 1.73, 0], [0.01, 0, 2.31]]}, {"site": "S1", "mean": -2.45, "tensor": [[-2.79, 0, 0.7], [0, -2.23, 0], [0.69, 0, -2.34]]}, {"site": "S2", "mean": -2.37, "tensor": [[-2.25, 0, -0.04], [0, -2.18, 0], [-0.05, 0, -2.69]]}, {"site": "S3", "mean": -2.46, "tensor": [[-2.33, 0.19, -0.28], [0.15, -2.79, 0.6], [-0.31, 0.62, -2.26]]}], "infrared_active_frequencies_cm-1": [60, 66, 81, 81, 91, 97, 99, 102, 108, 117, 131, 176, 179, 186, 200, 205, 211, 214, 216, 221, 224, 227, 227, 229, 231, 238, 246, 252, 276, 312, 313, 328, 340, 344, 348], "permittivity_that_each_adds": [0.02, 0.06, 0.06, 0.06, 0.08, 0.08, 0.26, 0.02, 0.08, 0.02, 0.04, 0.17, 0.37, 0.69, 0.55, 0.22, 0.02, 1.51, 0.94, 0.06, 0.21, 0.76, 0.3, 0.11, 0.02, 0.0, 0.01, 0.18, 0.27, 0.2, 0.1, 0.04, 0.01, 0.01, 0.09], "other_optical_frequencies_cm-1": [48, 60, 68, 70, 80, 81, 81, 82, 94, 106, 115, 123, 145, 151, 157, 168, 187, 190, 201, 202, 211, 213, 213, 214, 214, 216, 219, 222, 224, 232, 236, 238, 247, 251, 252, 266, 272, 287, 287, 288, 288, 300, 322, 331, 354, 365], "highest_polar_longitudinal_frequency_cm-1": 377}, "structure": {"cell": {"a": 13.518, "b": 7.892, "c": 6.306}, "sites": [["Y", "4a", 0, 0, 0], ["Y", "4c", 0.2336, 0.25, 0.4947], ["Zn", "4c", 0.4081, 0.25, 0.912], ["S", "4c", 0.0687, 0.25, 0.7414], ["S", "4c", 0.4096, 0.25, 0.2738], ["S", "8d", 0.1679, 0.5158, 0.2463]], "relaxed_in": "r²SCAN", "starting_structure": "a calculated one from the Materials Project"}, "ground_state": {"method": "r²SCAN", "program": "dft", "energy_above_hull_meV_per_atom": 17, "magnetic_order": "none"}, "notes_on_the_results": {"notes": ["The k-mesh may be coarse for the vibrations. It wasn't refined further, since a small error in their forces would change the static permittivity by under 4%.", "Of the 7.62 that the ions add to the mean permittivity, 1.51 comes from the vibration at 214 cm⁻¹ (kinetic energy 63% S and 31% Y), 0.94 from that at 216 cm⁻¹ (44% Y, 43% S and 13% Zn) and 0.76 from that at 227 cm⁻¹ (65% S, 24% Y and 10% Zn). The lowest vibration that adds 0.1 or more is at 99 cm⁻¹ (73% Y, 16% S and 11% Zn), and adds 0.26. The polar vibrations' mean frequency, weighted by what each adds and taken over inverse squares, is 183 cm⁻¹. That leaves out those under 81 cm⁻¹, which together add only 0.08.", "The lowest optical vibration's kinetic energy is 60% Y, 30% S and 10% Zn, and the highest one's 92% S.", "The structure's symmetry forbids piezoelectricity.", "The remaining notes are on the crystal's structure and ground state.", "Learned potentials relaxed some other structures of this formula and put them higher, and DFT didn't calculate them, so one may still be lower."]}, "run_times": {"this_property": ["r²SCAN DFPT Γ-point phonons, permittivity and Born charges with their ground state (28 atoms, 24 k-points, further k-points of its own for the field's response): 6.5 min on 16 vCPUs (AMD EPYC)."]}}